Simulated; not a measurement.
{"formula": "MgZn2", "space_group": "P6_3/mmc", "property": "vacancy", "of": {"defect": "Mg vacancy", "charge": 0}, "method": {"name": "r²SCAN supercell, relaxed in a fixed cell", "program": "dft", "known_error": "In 25 pure metals the vacancy's energy was 0.3 eV from the measured one on average and up to 1.1 eV off; no alloy or metallic compound was checked, and of magnetic compounds only two oxides, whose O vacancies were 0.3 and 0.9 eV too high."}, "notes": ["It is in a supercell of 48 atoms that repeats every 9.9 Å.", "Its cell was run without spin, so no moment was looked for.", "In the compound the chemical potential of Mg is at most its element's, and wherever it is lower, the vacancy costs less by as much."], "caution": "Some of these results are doubtful; see the notes after them.", "structure": {"cell": {"a": 5.131, "c": 8.426}, "sites": [["Mg", "4f", "1/3", "2/3", 0.0625], ["Zn", "2a", 0, 0, 0], ["Zn", "6h", 0.8307, 0.6614, 0.25]], "relaxed_in": "r²SCAN", "starting_structure": "a calculated one from the Materials Project"}, "values": {"formation_energy_with_its_atom_put_in_its_element_eV": 1.05, "the_same_with_no_atom_moved_eV": 1.15, "element_as": "hcp Mg (space group P6_3/mmc)", "change_of_net_moment_muB": null}, "ground_state": {"method": "r²SCAN", "program": "dft", "energy_above_hull_meV_per_atom": 0, "magnetic_order": "none"}, "notes_on_the_results": {"notes": ["The energy with no atom moved is rough, since it adds the gain by relaxing as found on the relaxation's coarser k-points.", "Relaxing moves the nearest atoms: 12 Zn by under 0.01 Å; 4 Mg by 0.14 Å inwards.", "The final run's finer k-points raised the vacancy's energy by 0.19 eV, which is included. A learned potential (PET-OMat) gave DFT its first guess, and found no other low minimum by pushing the atoms around this vacancy."]}, "run_times": {"this_property": ["The learned potential PET-OMat, relaxations of a supercell with a vacancy (47 atoms, 1 defect position): 38 s on 16 vCPUs (AMD EPYC).", "r²SCAN relaxation in a fixed cell, 2 runs (3×3×3 k-mesh, 3 steps): 32 s (47 atoms) and 40 s (48 atoms) on 16 vCPUs (AMD EPYC).", "r²SCAN single point, 2 runs (12 atoms): 13 s (108 k-points) and 44 s (864 k-points) on 4 vCPUs (AMD EPYC).", "r²SCAN single point, 2 runs (47 atoms): 25 s (3×3×3 k-mesh) and 2.1 min (6×6×6 k-mesh) on 16 vCPUs (AMD EPYC).", "Together these used 73 vCPU-minutes.", "Its runs, timed or not, include those on the perfect crystal, but not any shared ones behind its element's energy."]}}